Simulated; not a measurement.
{"formula": "Li2WSi2O7", "space_group": "P-1", "property": "band gap", "method": {"name": "HSE06, without phonons or spin–orbit coupling", "program": "dft", "known_error": "In our one test on a magnet of a 4d or 5d metal HSE06's gap was about 2 eV wider than the measured one, and in 44 magnetic insulators of 3d metals it missed by 0.7 eV on average."}, "notes": ["HSE06's band edges were sought on its k-mesh, at points where the ground state's bands lie at or near their edges, and where its own levels pointed to a narrower gap. So a place that symmetry doesn't fix is usually taken from those bands, and is only rough.", "Spin–orbit coupling, which is left out, may change this gap.", "An atomic sphere holds only a third to three quarters of a 4d or 5d ion's spin.", "Coordinates of k are in the reciprocal axes of the conventional cell.", "The remaining notes are on the crystal's structure and ground state.", "The gap in r²SCAN+U may be too narrow, but a U on Mo or W can also open a gap in a crystal that is really a metal.", "The magnetic orders were compared without spin–orbit coupling, which is strong on W, and can change which is lowest.", "r²SCAN+U can choose the wrong magnetic order, or give one to a crystal that really has none."], "caution": "Some of these results are doubtful; see the notes after them.", "values": {"band_gap_eV": 1.91, "gap_type": "indirect", "valence_top_at": "zone-boundary point k = (0.5, 0.5, 0)", "conduction_bottom_at": "zone-boundary point k = (0, 0.5, 0.5)", "least_direct_gap_eV": 2.0, "least_direct_gap_at": "near k = (0.5, 0.45, 0.25)", "band_gap_with_spin_orbit_eV": null, "sizes_of_the_largest_moments_within_atomic_spheres_μB": {"W": 0.91}}, "structure": {"cell": {"a": 5.314, "b": 6.143, "c": 8.604, "alpha": 71.02, "beta": 87.1, "gamma": 85.08}, "sites": [["Li", "2i", 0.1965, 0.0555, 0.3527], ["Li", "2i", 0.2761, 0.199, 0.9689], ["W", "2i", 0.2574, 0.5758, 0.2218], ["Si", "2i", 0.1988, 0.733, 0.8427], ["Si", "2i", 0.2926, 0.2016, 0.6291], ["O", "2i", 0.0859, 0.2965, 0.7389], ["O", "2i", 0.0985, 0.32, 0.1425], ["O", "2i", 0.2177, 0.934, 0.6593], ["O", "2i", 0.2647, 0.8298, 0.9918], ["O", "2i", 0.2606, 0.3182, 0.4337], ["O", "2i", 0.3984, 0.5237, 0.8405], ["O", "2i", 0.4226, 0.813, 0.3089]], "relaxed_in": "r²SCAN+U (U = 3 eV on W)", "starting_structure": "a calculated one from the Alexandria database"}, "ground_state": {"method": "r²SCAN+U", "program": "dft", "energy_above_hull_meV_per_atom": 65, "band_gap_eV": 2.06, "band_gap_with_spin_orbit_eV": 2.07, "magnetic_order": "antiferromagnetic"}, "notes_on_the_results": {"notes": ["HSE06 can hold up moments and open a false gap in a compound of a 4d or 5d metal that is really a metal, as many ruthenates and molybdates are.", "HSE06 with spin–orbit coupling isn't set up here for magnets. The change that the coupling makes in r²SCAN+U would leave a gap of 1.92 eV, but what it does to this partly filled shell there needn't hold in HSE06.", "The remaining notes are on the crystal's structure and ground state.", "The lowest calculated mixture of competing phases rests on the fitted energy of W, with which that metal's compounds are usually off by 0.1 eV for each of its atoms, and seldom by over 0.3. Alloys and other metal-rich compounds of W are left out in r²SCAN+U, and one of them might lower the mixture."]}, "run_times": {"this_property": ["HSE06 single point with band energies, 2 runs (24 atoms, 24 k-points, bands at 5 k-points, spin-polarised): 80 s to 1.8 min each on 16 vCPUs (Intel Xeon).", "PBEsol+U single point, 2 runs (24 atoms, 12 k-points, spin-polarised): 16 to 18 s each on 4 vCPUs (Intel Xeon).", "PBEsol+U search for the lowest filling of the orbitals (24 atoms, 12 k-points, spin-polarised, light settings): 87 s on 4 vCPUs (Intel Xeon).", "Together these used 59 vCPU-minutes."]}}